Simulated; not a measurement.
{"formula": "Y3Ni7Al2", "space_group": "R-3m", "property": "Bader charges", "method": {"name": "r²SCAN, with Bader's analysis of the density", "program": "our DFT code", "known_error": "In our tests on over 100 crystals, our DFT code's and VASP's mean charges of an element differed by 0.01 e in the median, and by about 0.3 e at most, in perchlorates, where our DFT code's match a calculation with all the electrons."}, "notes": ["Sites are numbered by element in the order of the structure's list, and are given only where an element's atoms differ by 0.05 e or more.", "A Bader charge is not an oxidation state: in a salt it's usually smaller, and in an alloy it also counts how the atoms share the space.", "Our own script averages the atoms' charges, and gives any maximum of the density on a bond between two like atoms of a non-metal or metalloid to those atoms.", "Electrons between the atoms, as in an electride, count as an atom's unless the density has a maximum there."], "structure": {"cell": {"a": 5.126, "c": 23.532}, "sites": [["Y", "3a", 0, 0, 0], ["Y", "6c", 0, 0, 0.1404], ["Ni", "3b", 0, 0, 0.5], ["Ni", "18h", 0.1645, 0.8355, 0.4151], ["Al", "6c", 0, 0, 0.3322]], "relaxed_in": "r²SCAN", "starting_structure": "a calculated one from the Alexandria database"}, "values": {"mean_charges_e": {"Y": 1.57, "Ni": -1.09, "Al": 1.46}, "charges_of_unlike_sites_e": {"Ni1": -0.65, "Ni2": -1.16}, "mean_basin_volumes_Å3": {"Y": 14.8, "Ni": 16.9, "Al": 7.9}}, "ground_state": {"method": "r²SCAN", "program": "our DFT code", "energy_above_hull_meV_per_atom": 19, "magnetic_order": "none"}, "run_times": {"this_property": ["Our DFT code, r²SCAN single point with Bader charges (12 atoms, 500 k-points): 35 s on 4 vCPUs (AMD EPYC)."]}}